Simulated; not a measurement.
{"formula": "Sc8C4O", "space_group": "R-3m", "property": "plasma frequency and Fermi velocity", "method": {"name": "r²SCAN", "program": "The DFT code and BoltzTraP2 26.3.1", "known_error": "In our tests on 28 metals, its plasma frequencies missed the measured ones by 13% in the median and were mostly too high, most of all in the magnets Fe and FeSn, at 1.7 and 2.6 times the measured."}, "notes": ["BoltzTraP2 interpolated the bands from 288 irreducible k-points. The sums over the Fermi surface are at 300 K, without spin–orbit coupling. The plasma frequency is Drude's, unscreened. All electrons are taken to have one mean free path λ, which isn't calculated. Correlations that make electrons heavier are left out."], "structure": {"cell": {"a": 6.625, "c": 16.098}, "sites": [["Sc", "6c", 0, 0, 0.2577], ["Sc", "18h", 0.1632, 0.8368, 0.5891], ["C", "3a", 0, 0, 0], ["C", "9e", 0.5, 0, 0], ["O", "3b", 0, 0, 0.5]], "relaxed_in": "r²SCAN", "starting_structure": "a calculated one from the Alexandria database"}, "values": {"plasma_frequency_eV": 0.77, "rms_fermi_velocity_1e5_m_per_s": 1.18, "resistivity_times_mean_free_path_1e-16_ohm_m2": 114, "lowest_plasma_frequency_eV": 0.66, "highest_plasma_frequency_eV": 0.82, "resistivity_times_mean_free_path_along_best_axis_1e-16_ohm_m2": 103, "resistivity_times_mean_free_path_along_worst_axis_1e-16_ohm_m2": 145}, "ground_state": {"method": "r²SCAN", "program": "dft", "energy_above_hull_meV_per_atom": 24, "magnetic_order": "none"}, "notes_on_the_results": {"notes": ["The plasma frequency is 0.82 eV in the ab plane and 0.66 along c, with a root mean square of 0.77. On their own k-mesh, these sums have 0.26 states per eV and atom at the Fermi level.", "The resistivity times λ is 103 × 10⁻¹⁶ Ω m² in the ab plane and 145 along c, with a harmonic mean of 114."]}, "run_times": {"this_property": ["r²SCAN single point with band energies (13 atoms, 6×6×6 k-mesh, bands at 44 k-points): 16 s on 4 vCPUs (AMD EPYC).", "r²SCAN single point with band energies, 4 runs (13 atoms, 6×6×6 k-mesh): from 10 s (bands at 111 k-points) to 17 s (bands at 320 k-points) on 16 vCPUs (AMD EPYC), summing to 55 s.", "BoltzTraP2, band interpolation and Boltzmann transport, 3 runs (13 atoms, 6 bands): from 3 s (44 irreducible k-points) to 4 s (288 irreducible k-points) on 4 vCPUs (AMD EPYC), summing to 10 s.", "Together these used 16 vCPU-minutes."]}}